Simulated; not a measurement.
{"formula": "Nb3S5", "space_group": "P1", "property": "Seebeck coefficient against doping and temperature", "of": {"carriers": "holes"}, "method": {"name": "Boltzmann equation at a constant relaxation time, on HSE06's bands with spin–orbit coupling, as our own script fitted them to its levels and r²SCAN's", "program": "The DFT code and BoltzTraP2 26.3.1", "known_error": "In our tests on five undoped semimetals at 300 K, it had the wrong sign in two, and missed the measured coefficients by 8 to 79 μV/K, while it gave another, Fe₂VAl, a false gap of about 1 eV. In later tests with the DFT code on ScAs and WSi₂, whose bands overlap by over 1 eV, it had the right signs, and missed their small coefficients by up to 7 μV/K. In our tests on 16 doped crystals with gaps under 1 eV in r²SCAN, it missed 66 measured coefficients by 20 μV/K in the median, and nine in ten by under 70."}, "notes": ["BoltzTraP2 interpolated the bands from 599 k-points that symmetry leaves distinct, and misses further points near the edges by about 1 meV.", "Each mass is that of one parabolic band with as many holes and the same conductivity or Seebeck coefficient. Those are of the holes alone, and count the undoped crystal's own among them.", "The values without an axis are for grains of all orientations side by side. In so low a symmetry the axes are the conductivity's principal ones, which are found anew at each doping and temperature.", "While one sign of carrier conducts, the coefficient depends on how the relaxation time changes with energy, and not on its length. The second set of values has scattering in proportion to the density of states, which in doped crystals missed measurements by more, nearly always falling short, and sometimes had the wrong sign. Among undoped semimetals it had the measured sign in CoSi, NbP, NbAs, TaAs and ScAs, but on r²SCAN's bands not in Fe₂VAl.", "Doping only moves the Fermi level in the static crystal's bands, which is crude at 10²¹ per cm³. Phonon drag and polarons are left out, and whether the crystal can be so doped or so heated isn't calculated."], "caution": "Some of these results are doubtful; see the notes after them.", "structure": {"cell": {"a": 7.903, "b": 8.895, "c": 9.233, "alpha": 93.97, "beta": 94.82, "gamma": 113.5}, "sites": [["Nb", "1a", 0, 0, 0], ["Nb", "1a", 0.0322, 0.8972, 0.5028], ["Nb", "1a", 0.1424, 0.3089, 0.6033], ["Nb", "1a", 0.234, 0.7053, 0.7025], ["Nb", "1a", 0.3404, 0.1043, 0.8012], ["Nb", "1a", 0.4364, 0.5033, 0.895], ["Nb", "1a", 0.5451, 0.9084, 0.002], ["Nb", "1a", 0.5922, 0.3946, 0.5972], ["Nb", "1a", 0.6395, 0.3035, 0.1061], ["Nb", "1a", 0.7407, 0.7069, 0.2005], ["Nb", "1a", 0.84, 0.1035, 0.2998], ["Nb", "1a", 0.9358, 0.5041, 0.4033], ["S", "1a", 0.0061, 0.0543, 0.733], ["S", "1a", 0.0451, 0.9532, 0.2487], ["S", "1a", 0.1079, 0.4531, 0.8308], ["S", "1a", 0.1325, 0.3571, 0.3421], ["S", "1a", 0.2093, 0.8547, 0.9333], ["S", "1a", 0.2298, 0.7527, 0.443], ["S", "1a", 0.3051, 0.2537, 0.0304], ["S", "1a", 0.3254, 0.1427, 0.5353], ["S", "1a", 0.4135, 0.657, 0.1258], ["S", "1a", 0.431, 0.567, 0.6347], ["S", "1a", 0.5103, 0.0508, 0.2306], ["S", "1a", 0.5321, 0.9546, 0.7403], ["S", "1a", 0.6034, 0.453, 0.3316], ["S", "1a", 0.6414, 0.3543, 0.8482], ["S", "1a", 0.7054, 0.8526, 0.4263], ["S", "1a", 0.7324, 0.7477, 0.9322], ["S", "1a", 0.806, 0.2518, 0.5299], ["S", "1a", 0.8384, 0.1701, 0.0402], ["S", "1a", 0.8998, 0.6494, 0.6337], ["S", "1a", 0.934, 0.5557, 0.1444]], "relaxed_in": "r²SCAN", "starting_structure": "a calculated one from the Materials Project"}, "values": {"net_doping_per_cm3": [1e+18, 1e+19, 1e+20, 1e+21], "seebeck_coefficient_microvolt_per_K": {"300 K": [20, 25, 45, 19], "600 K": [50, 52, 62, 34], "900 K": [70, 70, 74, 47]}, "seebeck_coefficient_with_scattering_by_density_of_states_microvolt_per_K": {"300 K": [93, 89, 32, -33], "600 K": [72, 70, 46, -40], "900 K": [59, 58, 45, -37]}, "seebeck_coefficient_by_axis_microvolt_per_K": {"best conducting": {"300 K": [39, 41, 41, 28], "600 K": [58, 59, 59, 45], "900 K": [67, 67, 66, 58]}, "second": {"300 K": [19, 24, 48, 7], "600 K": [55, 57, 67, 20], "900 K": [83, 83, 87, 34]}, "third": {"300 K": [-44, -34, 58, 16], "600 K": [12, 17, 59, 31], "900 K": [47, 49, 67, 42]}}, "conductivity_over_relaxation_time_1e18_per_ohm_m_s": {"300 K": [4.8, 4.9, 7.6, 33], "600 K": [7.7, 7.8, 9.4, 32], "900 K": [11, 11, 12, 30]}, "conductivity_over_relaxation_time_by_axis_1e18_per_ohm_m_s": {"best conducting": {"300 K": [7.1, 7.3, 11, 49], "600 K": [11, 11, 13, 46], "900 K": [14, 14, 16, 42]}, "second": {"300 K": [5.5, 5.6, 8.7, 32], "600 K": [8.9, 9.0, 11, 32], "900 K": [13, 13, 14, 31]}, "third": {"300 K": [1.9, 1.9, 2.7, 20], "600 K": [3.4, 3.4, 4.0, 18], "900 K": [5.2, 5.2, 5.8, 16]}}, "undoped_seebeck_coefficient_microvolt_per_K": {"300 K": 20, "600 K": 50, "900 K": 70}, "undoped_seebeck_coefficient_with_scattering_by_density_of_states_microvolt_per_K": {"300 K": 94, "600 K": 72, "900 K": 59}, "undoped_seebeck_coefficient_by_axis_microvolt_per_K": {"best conducting": {"300 K": 38, "600 K": 58, "900 K": 67}, "second": {"300 K": 19, "600 K": 55, "900 K": 83}, "third": {"300 K": -45, "600 K": 11, "900 K": 47}}, "undoped_conductivity_over_relaxation_time_1e18_per_ohm_m_s": {"300 K": 4.8, "600 K": 7.6, "900 K": 11}, "undoped_conductivity_over_relaxation_time_by_axis_1e18_per_ohm_m_s": {"best conducting": {"300 K": 7.1, "600 K": 11, "900 K": 14}, "second": {"300 K": 5.5, "600 K": 8.9, "900 K": 13}, "third": {"300 K": 1.9, "600 K": 3.4, "900 K": 5.2}}, "undoped_carriers_of_each_sign_per_cm3": {"300 K": 4.5e+19, "600 K": 9.6e+19, "900 K": 1.7e+20}, "fermi_level_below_the_valence_band_top_eV": {"300 K": [0.09, 0.09, 0.16, 0.55], "600 K": [0.14, 0.14, 0.18, 0.53], "900 K": [0.18, 0.19, 0.22, 0.51]}, "conductivity_mass_in_electron_masses": {"300 K": [0.35, 0.35, 0.39, 0.85], "600 K": [0.42, 0.42, 0.45, 0.88], "900 K": [0.51, 0.51, 0.54, 0.95]}, "seebeck_mass_in_electron_masses": {"300 K": [0.42, 0.42, 0.38, 0.64], "600 K": [0.4, 0.4, 0.4, 0.57], "900 K": [0.43, 0.43, 0.44, 0.53]}, "highest_power_factor_over_relaxation_time_1e10_W_per_m_K2_s": {"300 K": 1.6, "600 K": 4.8, "900 K": 8.8}, "doping_at_that_power_factor_per_cm3": {"300 K": 1e+20, "600 K": 3e+20, "900 K": 4e+20}, "seebeck_coefficient_at_that_power_factor_microvolt_per_K": {"300 K": 45, "600 K": 54, "900 K": 69}, "overlap_of_these_bands_eV": 0.11}, "ground_state": {"method": "r²SCAN", "program": "dft", "energy_above_hull_meV_per_atom": 0, "magnetic_order": "none"}, "notes_on_the_results": {"notes": ["The bands are r²SCAN's, corrected by a fit to HSE06's own levels at 48 k-points. Near the edges the fit misses a point that is left out of it by about 14 meV, on average.", "The bands have an overlap of 0.11 eV, against an overlap of 0.08 eV in r²SCAN with spin–orbit coupling. A narrow gap or an overlap can change much with the method, and these results with it. HSE06 was made self-consistent on a thin k-mesh, which can widen a narrow gap by about 0.05 eV.", "Within 0.3 eV of their top, the valence bands have maxima at the zone-boundary point k = (0.5, 0, −0.5) (one valley). Here k is in the reciprocal axes of the conventional cell. Valleys with a barrier of under 15 meV between them count as one.", "If the real crystal has a gap, even HSE06 may leave it too narrow or closed, since the structure was relaxed without one, which can move the bonds that set it.", "The undoped crystal's own electrons and holes change the coefficient by 10 μV/K or more up to 10¹⁹ per cm³ at 300 K, up to 10²⁰ at 600 K and up to 10²⁰ at 900 K, and the second set's often at heavier doping and lower temperature too. Those values hang on the overlap, and on giving electrons and holes the same relaxation time.", "The undoped values hang on the overlap, and the coefficient above all on the assumption that electrons and holes have the same relaxation time.", "The highest power factor is sought among the dopings of 10¹⁷ to 10²¹ per cm³ that give the coefficient the carriers' own sign, and leave the Fermi level within 0.5 eV of the overlap. At 300, 600 and 900 K its coefficient is under 100 μV/K in size, so the carriers' own conduction of heat would leave a poor thermoelectric.", "The remaining notes are on the crystal's structure and ground state.", "The ground state's bands, in r²SCAN, touch or overlap only slightly, and that functional can close a real gap."]}, "run_times": {"this_property": ["r²SCAN+SOC single point with band energies, 17 runs (32 atoms, 120 k-points): from 2.5 min (bands at 17 k-points) to 8.9 min (bands at 54 k-points) on 16 vCPUs, summing to 2.0 h.", "Gaussian-process model of a hybrid's correction to the bands, 4 runs: 4 to 8 s each on 4 vCPUs, summing to 26 s.", "HSE06+SOC single point with band energies, 7 runs (32 atoms, 8 k-points, bands at 6 k-points, light settings): 5.4 to 19 min each on 32 vCPUs (Intel Xeon), summing to 66 min.", "BoltzTraP2, band interpolation and Boltzmann transport (32 atoms, 28 bands, 599 irreducible k-points): 30 s on 4 vCPUs (AMD EPYC).", "BoltzTraP2, band interpolation and search for valleys (32 atoms, 28 bands, 599 irreducible k-points): 16 s on 4 vCPUs (AMD EPYC).", "Together these used 67 vCPU-hours."]}}